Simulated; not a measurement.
{"property": "formation energy and charge levels of a defect in a 2D semiconductor or insulator", "host": "monolayer GeS (puckered)", "formula": "GeS", "defect": "Ge on a site of S", "symbol": "Ge_S", "series": ["Atoms on a site of S, in monolayer GeS, with what is put in changing", "Monolayers with Ge on the site of an anion, with the host changing"], "method": "Plane-wave PAW DFT in our DFT code, on a free-standing monolayer that repeats only in its plane, with no symmetry and no vibrations. r²SCAN+rVV10 made 94 rough relaxations in a cell of 48 sites at one k-point, from different sites, remade bonds, random moves and net spins, and from the lowest neutral shapes among 120 relaxations in the learned potential PET-MAD and in another. r²SCAN+rVV10 relaxed the lowest few at each charge in the main cell of 100 sites at Γ, and HSE06, which has no dispersion here, relaxed the lowest few of those, and each charge's shape at the next. r²SCAN+rVV10 also tried HSE06's lowest. rev-vdW-DF2 relaxed only r²SCAN+rVV10's lowest, or failing that HSE06's. Each of these three functionals has its own lattice, which is held. Forces were brought under 0.025 eV/Å. The charges from −2 to +2 were tried. The screened hybrid is a single point on HSE06's structure. It is r²SCAN with a share of exact exchange that follows the sheet's calculated screening, from 12% at short range to 100% at long range. Spin–orbit coupling is only in the values that name it, which are single points with any moment along the normal. Each listed charge's lowest state in the main cell was tested by our DFT code's search for lower electronic states. A charged cell is corrected to a lone defect by our own form of the dielectric-slab correction (after Komsa and others, Phys. Rev. X 4, 031044), with r²SCAN+rVV10's static polarisabilities and the far atoms' potentials.", "lab_check_and_known_error": "This kind missed its lab check for levels, sites and ionisation energies, and passed it for the type of doping. The levels were measured by tunnelling in Mo and W dichalcogenides on substrates, while these sheets are free, and are themselves uncertain by 0.1 to 0.35 eV. With spin–orbit shifts added, HSE06's one-electron levels missed 21 measured depths by 0.30 eV on average (14% of the gap, against a mark of 10%), mostly by being shallower, and ordered 87% of clearly different pairs rightly. Its charge transition levels missed 12 by 0.29 eV (15%), the screened hybrid's by 0.27 (14%), and both ordered only 55% rightly. HSE06 had the measured type of doping in 24 of 26 cases, and the site, shape or spin in 10 of 14, some of them measured on thicker crystals, and two hosts' ionisation energies missed by 3% on average. Before doubtful measurements were set aside those were 25 of 29, 10 of 15 and, for three hosts, 6%. No formation energy was checked against a measurement. In r²SCAN+rVV10, and mostly in Mo and W dichalcogenides, a cell about twice as large moved formation energies and levels by 0.02 eV on average (under 1% of the mean energy or gap), though a shallow carrier's can move by 0.2. In that functional VASP repeated 49 formation energies to 0.02 eV on average (0.7% of their mean size), and 99 levels to under 0.01 eV (0.3% of the gap). In 59 cases from across this kind, a search with three times the starts found an HSE06 state that was over 0.1 eV lower (4% of a typical gap) at 10 of 195 charges, by up to 0.85 eV, though at none in a Mo or W dichalcogenide.", "definitions": "A defect counts as named while its guests stay near their sites and no other atom leaves its own by most of a bond. Other defects of the same atoms, such as swaps, weren't searched in full. Charge transition levels are thermodynamic, between the lowest shapes and spins found at each charge, and include the weakly screened energy of charging a sheet in vacuum. Of the band gaps, only the screened hybrid's and G₀W₀'s have that energy too, so a level just beyond another method's edge (a negative depth) can be inside a free sheet's gap. The screened hybrid's depths can be a few tenths of an eV too large, as its gap is mostly wider than G₀W₀'s and lacks spin–orbit coupling. A substrate or a dielectric would narrow the gap, and make donors and acceptors shallower. A carrier spreads over the cell if its mean weight on the outer half of the atoms is over 60% of that on all. A charge that is only such a carrier isn't counted, and a method that doesn't hold a charge has no value for its levels. A defect that is positive at mid-gap acts as a donor, and one that is negative as an acceptor, while a neutral one may still be a deep trap. There two charges are given where a level lies within 0.1 eV, and a neutral defect's spread carrier counts as given up. The screening length is 2π times the in-plane polarisability. One-electron levels are Kohn–Sham eigenvalues above that method's valence band, aligned by the far atoms with no charge correction. They're among the ten bands on either side of the last filled one, less those that spread over the cell. Without spin or spin–orbit coupling each holds two electrons. HSE06's solid reservoirs have r²SCAN+rVV10's cells, which are scaled to its own minimum unless they hold layers, chains or molecules. In a limit that is rich in one of the host's elements, the monolayer sets the other's, and no further compound is considered. A method in which the monolayer is unstable against its elements has no such limits. Heights count from the bent sheet, and nearest atoms are in Å from the defect's middle, with z along the normal. Moments are Hirshfeld's. A small v is a vacancy.", "notes": ["In HSE06 and r²SCAN+rVV10 neutral Ge_S is metastable, since the same atoms are lower as another defect, which is described at the end. No barrier between them was calculated, and no other neutral value is of that form.", "Ge_S(+2) is counted, in r²SCAN+rVV10 and the runs that start from it, with another shape. There: One Ge lies 0.37 Å inwards and 0.49 Å sideways from a site of S, with 1 S at 2.44 Å and 3 Ge at 2.47, 2.49 and 2.64 Å. The sheet bends by 0.4 Å across the cell.", "Ge_S(+2) bends or strains the whole cell, so its energy depends on the cell's size.", "Ge_S(+2) fits the model of its charge poorly, so its correction is less sure.", "Ge_S(-2) fits the model of its charge poorly, so its correction is less sure.", "In the screened hybrid the charge -2 is stable over less than 0.15 eV, which is within the method's error."], "host_values": {"lattice_constants_Å": {"HSE06": [3.543, 4.653], "r²SCAN+rVV10": [3.533, 4.606], "rev-vdW-DF2": [3.67, 4.376]}, "bonds_in_HSE06_Å": {"Ge–S": [2.4, 2.41]}, "band_gap_eV": {"HSE06": 2.46, "screened hybrid": 3.46, "r²SCAN+rVV10": 1.98, "rev-vdW-DF2": 1.65, "r²SCAN+rVV10 with spin–orbit coupling": 1.96, "G₀W₀ from r²SCAN, on HSE06's structure": 3.44}, "valence_band_from_the_vacuum_eV": {"HSE06": -5.59, "screened hybrid": -6.14, "r²SCAN+rVV10": -5.34, "rev-vdW-DF2": -5.16, "r²SCAN+rVV10 with spin–orbit coupling": -5.34}, "static_screening_length_in_r²SCAN+rVV10_Å": 34.8, "carriers_trapped_by_the_perfect_sheet": {"about": "In the same cells and methods, the sheet with no defect was searched for a pair of holes or of electrons that traps itself, from joined atoms and broken bonds, and in HSE06 for a single carrier, from a few distortions. A positive depth means that they are lower trapped than in the band, and a negative one that the state is metastable. No barrier to trapping was calculated, and none of this was checked against a measurement.", "states": [{"carriers": "an electron", "structure_in_HSE06": "No bond is made or broken. The sheet bends by 0.1 Å across the cell. The largest moment is 0.28 μB, on Ge.", "transition": "(0/-1)", "below_the_conduction_band_eV": {"HSE06": -0.33, "screened hybrid": 0.19}}, {"carriers": "two electrons", "structure_in_HSE06": "One S lies 0.87 Å outwards and 0.64 Å sideways from a site of S, with 2 Ge at 2.31 Å. From it, that site's other neighbours are 1 Ge at 3.06 Å. Of the host's atoms, these have drawn apart: Ge–S from 2.41 to 3.12 Å and Ge–S from 2.41 to 3.13 Å. The sheet bends by 0.4 Å across the cell.", "transition": "(0/-2)", "below_the_conduction_band_eV": {"HSE06": -0.29, "screened hybrid": 0.2, "r²SCAN+rVV10": -0.5}}, {"carriers": "a hole", "structure_in_HSE06": "No bond is made or broken. The sheet bends by 0.2 Å across the cell. The largest moment is 0.40 μB, on Ge.", "transition": "(+1/0)", "above_the_valence_band_eV": {"HSE06": -0.45, "screened hybrid": 0.01}}, {"carriers": "two holes", "structure_in_HSE06": "One S lies 0.40 Å outwards and 1.13 Å sideways from a site of S, with 3 Ge at 2.27, 2.50 and 2.58 Å. From it, that site's other neighbours are 1 Ge at 4.03 Å. The sheet bends by 0.5 Å across the cell.", "transition": "(+2/0)", "above_the_valence_band_eV": {"HSE06": -0.61, "screened hybrid": -0.24, "r²SCAN+rVV10": -0.97}}]}, "formation_energy_eV_per_formula_unit": {"HSE06": -0.44, "r²SCAN+rVV10": -0.32, "rev-vdW-DF2": -0.46}}, "formation_energy_when_neutral_eV": {"caution": "Some of these results are doubtful; see the notes after them.", "from diamond-structure Ge and α-S": {"HSE06": 2.47, "r²SCAN+rVV10": 2.5, "rev-vdW-DF2": 2.29}, "Ge-rich": {"HSE06": 2.02, "r²SCAN+rVV10": 2.18, "rev-vdW-DF2": 1.83}, "S-rich": {"HSE06": 2.91, "r²SCAN+rVV10": 2.82, "rev-vdW-DF2": 2.75}, "notes_on_the_results": {"caution": ["At the charge 0 the same atoms were 0.4 eV lower as another defect, in HSE06, which isn't counted."]}}, "charge_with_the_Fermi_level_at_mid_gap": {"HSE06": "0", "screened hybrid": "0", "r²SCAN+rVV10": "0", "rev-vdW-DF2": "0"}, "charges_stable_within_the_gap": {"HSE06": [1, 0, -1], "screened hybrid": [1, 0, -1, -2]}, "charge_transition_levels": [{"transition": "(+2/+1)", "from_the_vacuum_eV": {"HSE06": -6.12, "screened hybrid": -6.39, "r²SCAN+rVV10": -6.23, "rev-vdW-DF2": -5.74, "r²SCAN+rVV10 with spin–orbit coupling": -6.23}, "above_the_valence_band_eV": {"HSE06": -0.53, "screened hybrid": -0.25, "r²SCAN+rVV10": -0.9, "rev-vdW-DF2": -0.59, "r²SCAN+rVV10 with spin–orbit coupling": -0.9}, "below_the_conduction_band_eV": {"HSE06": 2.98, "screened hybrid": 3.71, "r²SCAN+rVV10": 2.88, "rev-vdW-DF2": 2.24, "r²SCAN+rVV10 with spin–orbit coupling": 2.85}, "notes_on_the_results": {"caution": ["In HSE06 and the screened hybrid the perfect sheet's own level for trapped holes is deeper than this one or within 0.2 eV of it, so in this step the defect holds them little better, if at all. At the charge +2, r²SCAN+rVV10 has another shape or spin than HSE06, and rev-vdW-DF2 starts from that."]}}, {"transition": "(+1/0)", "caution": "Some of these results are doubtful; see the notes after them.", "from_the_vacuum_eV": {"HSE06": -5.38, "screened hybrid": -5.45, "r²SCAN+rVV10": -5.41, "rev-vdW-DF2": -5.19, "r²SCAN+rVV10 with spin–orbit coupling": -5.41}, "above_the_valence_band_eV": {"HSE06": 0.21, "screened hybrid": 0.69, "r²SCAN+rVV10": -0.07, "rev-vdW-DF2": -0.04, "r²SCAN+rVV10 with spin–orbit coupling": -0.08}, "below_the_conduction_band_eV": {"HSE06": 2.24, "screened hybrid": 2.77, "r²SCAN+rVV10": 2.05, "rev-vdW-DF2": 1.69, "r²SCAN+rVV10 with spin–orbit coupling": 2.03}, "notes_on_the_results": {"caution": ["At the charge 0 the same atoms were 0.4 eV lower as another defect, in HSE06, which isn't counted."]}}, {"transition": "(0/-1)", "caution": "Some of these results are doubtful; see the notes after them.", "from_the_vacuum_eV": {"HSE06": -3.86, "screened hybrid": -4.0, "r²SCAN+rVV10": -3.93, "rev-vdW-DF2": -3.86, "r²SCAN+rVV10 with spin–orbit coupling": -3.93}, "above_the_valence_band_eV": {"HSE06": 1.73, "screened hybrid": 2.14, "r²SCAN+rVV10": 1.4, "rev-vdW-DF2": 1.3, "r²SCAN+rVV10 with spin–orbit coupling": 1.4}, "below_the_conduction_band_eV": {"HSE06": 0.72, "screened hybrid": 1.32, "r²SCAN+rVV10": 0.58, "rev-vdW-DF2": 0.36, "r²SCAN+rVV10 with spin–orbit coupling": 0.55}, "notes_on_the_results": {"caution": ["At the charge 0 the same atoms were 0.4 eV lower as another defect, in HSE06, which isn't counted."]}}, {"transition": "(-1/-2)", "from_the_vacuum_eV": {"HSE06": -2.99, "screened hybrid": -3.02, "r²SCAN+rVV10": -2.98, "rev-vdW-DF2": -3.12, "r²SCAN+rVV10 with spin–orbit coupling": -2.99}, "above_the_valence_band_eV": {"HSE06": 2.6, "screened hybrid": 3.13, "r²SCAN+rVV10": 2.35, "rev-vdW-DF2": 2.04, "r²SCAN+rVV10 with spin–orbit coupling": 2.35}, "below_the_conduction_band_eV": {"HSE06": -0.15, "screened hybrid": 0.33, "r²SCAN+rVV10": -0.37, "rev-vdW-DF2": -0.38, "r²SCAN+rVV10 with spin–orbit coupling": -0.39}, "notes_on_the_results": {"caution": ["In HSE06 and the screened hybrid the perfect sheet's own level for trapped electrons is deeper than this one or within 0.2 eV of it, so in this step the defect holds them little better, if at all."]}}], "agreement_of_the_methods": "HSE06, r²SCAN+rVV10 and rev-vdW-DF2 agree on the sign of the formation energy from the elements, and span 0.21 eV, or 8% of the largest. HSE06, screened hybrid, r²SCAN+rVV10 and rev-vdW-DF2 agree on its charge at mid-gap. From the vacuum, the 4 functionals' (+2/+1) levels span 0.65 eV, or 26% of HSE06's gap. From the vacuum, the 4 functionals' (+1/0) levels span 0.26 eV, or 11% of HSE06's gap. From the vacuum, the 4 functionals' (0/-1) levels span 0.14 eV, or 6% of HSE06's gap. From the vacuum, the 4 functionals' (-1/-2) levels span 0.14 eV, or 6% of HSE06's gap.", "states": [{"charge": 2, "method": "HSE06", "net_spin_μB": 0, "structure": "One Ge lies 0.89 Å sideways from a site of S, with 4 Ge at 2.53, 2.60, 2.67 and 2.69 Å. From it, that site's other neighbours are 1 Ge at 3.67 Å. The sheet bends by 0.7 Å across the cell.", "Bader_charges_e": ["Ge +0.07"], "one_electron_levels_in_the_gap_eV": {"HSE06": ["1.56: empty, 71% on Ge, 29% on S", "1.73: empty, 69% on Ge, 31% on S"], "r²SCAN+rVV10 with spin–orbit coupling": ["0.42 (×2): empty", "1.31 (×2): empty", "1.76 (×2): empty"]}, "charge_correction_eV": 2.57, "nearest_atoms": ["Ge 0.00 0.00 0.43", "Ge 1.38 2.10 1.34", "Ge 1.38 -2.08 0.09", "Ge -0.27 0.05 -2.15", "Ge -1.90 -1.89 0.25", "Ge -2.28 2.85 0.82", "S 3.12 0.60 0.58", "S 1.33 3.04 -0.89", "S 1.59 -1.58 -2.12", "S -3.79 1.02 0.50", "S -2.20 -1.38 -1.96", "S -0.32 -3.60 0.26"], "next_states_found": [{"higher_by_eV": {"HSE06": 0.02}, "net_spin_μB": 0, "structure": "One Ge lies 0.34 Å inwards and 0.50 Å sideways from a site of S, with 2 S at 2.40 and 2.47 Å and 3 Ge at 2.54 and 2.70 (×2) Å. The sheet bends by 0.4 Å across the cell."}, {"higher_by_eV": {"HSE06": 0.11}, "net_spin_μB": 0, "structure": "One Ge lies 0.31 Å inwards and 0.51 Å sideways from a site of S, with 1 S at 2.44 Å and 3 Ge at 2.45, 2.51 and 2.69 Å. The sheet bends by 0.4 Å across the cell."}]}, {"charge": 1, "method": "HSE06", "net_spin_μB": 1, "structure": "One Ge lies 0.38 Å inwards and 0.40 Å sideways from a site of S, with 3 Ge at 2.48, 2.52 and 2.59 Å and 1 S at 2.49 Å. The sheet bends by 0.3 Å across the cell.", "largest_moments_μB": ["Ge 0.40", "Ge 0.18", "Ge 0.10", "S 0.06", "S 0.05"], "Bader_charges_e": ["Ge +0.13"], "one_electron_levels_in_the_gap_eV": {"HSE06": ["0.02: up, filled, 58% on Ge, 42% on S", "1.90: up, empty, 75% on Ge, 25% on S", "1.04: down, empty, 72% on Ge, 28% on S", "1.95: down, empty, 74% on Ge, 25% on S"], "r²SCAN+rVV10 with spin–orbit coupling": ["0.58: empty", "1.36: empty", "1.41: empty"]}, "charge_correction_eV": 0.66, "nearest_atoms": ["Ge 0.00 0.00 0.53", "Ge -2.08 1.39 0.82", "Ge 1.79 1.20 1.76", "S 1.26 1.83 -0.60", "Ge -0.22 -1.18 -1.77", "Ge -1.99 -3.24 1.05", "S 3.41 -0.39 1.07", "Ge 1.47 -3.26 1.09", "S -3.79 -0.17 0.75", "S 1.57 -2.66 -1.23", "S -2.14 2.30 -1.30", "S -2.04 -2.62 -1.28"], "next_states_found": [{"higher_by_eV": {"HSE06": 0.06}, "net_spin_μB": 1, "structure": "One Ge lies 0.14 Å inwards and 0.41 Å sideways from a site of S, with 4 Ge at 2.53, 2.57, 2.59 and 2.87 Å. The sheet bends by 0.5 Å across the cell."}, {"higher_by_eV": {"HSE06": 0.48}, "net_spin_μB": 3, "structure": "One Ge lies 0.35 Å outwards and 0.22 Å sideways from a site of S, with 3 Ge at 2.56 (×2) and 2.61 Å. The sheet bends by 0.2 Å across the cell."}]}, {"charge": 0, "method": "HSE06", "net_spin_μB": 0, "structure": "One Ge lies 0.23 Å inwards and 0.07 Å sideways from a site of S, with 3 Ge at 2.51 and 2.54 (×2) Å. The sheet bends by 0.4 Å across the cell.", "Bader_charges_e": ["Ge -0.08"], "one_electron_levels_in_the_gap_eV": {"HSE06": ["0.12 (×2): filled, 74% on Ge, 26% on S", "1.72: empty, 76% on Ge, 24% on S"], "r²SCAN+rVV10 with spin–orbit coupling": ["0.08 (×2): filled", "0.12 (×2): filled", "1.24 (×2): empty"]}, "nearest_atoms": ["Ge 0.00 0.00 0.53", "Ge 1.94 1.41 1.35", "Ge -1.94 1.42 1.35", "Ge 0.00 -0.82 -1.85", "Ge -1.70 -2.74 0.71", "Ge 1.70 -2.74 0.71", "S 1.75 2.35 -0.87", "S -1.75 2.35 -0.87", "S 1.82 -2.33 -1.60", "S -1.82 -2.33 -1.60", "S 3.64 -0.13 0.69", "S -3.64 -0.13 0.69"], "next_states_found": [{"higher_by_eV": {"HSE06": 0.47}, "net_spin_μB": 2, "structure": "One Ge lies 0.16 Å outwards and 0.27 Å sideways from a site of S, with 3 Ge at 2.51, 2.54 and 2.56 Å. The sheet bends by 0.2 Å across the cell."}]}, {"charge": -1, "method": "HSE06", "net_spin_μB": 1, "structure": "One Ge lies 0.25 Å sideways from a site of S, with 3 Ge at 2.50 and 2.52 (×2) Å. The sheet bends by 0.3 Å across the cell.", "largest_moments_μB": ["Ge 0.39", "Ge 0.20", "Ge 0.07", "Ge 0.07"], "Bader_charges_e": ["Ge -0.27"], "one_electron_levels_in_the_gap_eV": {"HSE06": ["0.37: up, filled, 78% on Ge, 22% on S", "0.40: up, filled, 72% on Ge, 28% on S", "1.05: up, filled, 75% on Ge, 25% on S", "0.44: down, filled, 79% on Ge, 21% on S", "0.56: down, filled, 74% on Ge, 26% on S", "2.05: down, empty, 79% on Ge, 21% on S"], "r²SCAN+rVV10 with spin–orbit coupling": ["0.32: filled", "0.37: filled", "0.40: filled", "0.49: filled", "0.90: filled", "1.58: empty"]}, "charge_correction_eV": 0.66, "nearest_atoms": ["Ge 0.00 0.00 0.85", "Ge -1.89 1.58 1.41", "Ge 1.89 1.58 1.41", "Ge 0.00 -0.61 -1.57", "Ge 1.72 -2.56 0.95", "Ge -1.73 -2.57 0.95", "S -1.78 2.52 -0.83", "S 1.78 2.53 -0.84", "S 1.83 -2.17 -1.38", "S -1.83 -2.17 -1.38", "S 3.65 0.05 0.80", "S -3.65 0.05 0.80"]}, {"charge": -2, "method": "HSE06", "net_spin_μB": 0, "structure": "One Ge lies 0.28 Å inwards and 0.37 Å sideways from a site of S, with 5 Ge at 2.49, 2.53 (×2) and 2.80 (×2) Å. Of the host's atoms, these have drawn apart: Ge–S from 2.41 to 2.95 Å and Ge–S from 2.41 to 2.96 Å. The sheet bends by 0.3 Å across the cell.", "Bader_charges_e": ["Ge -0.34"], "one_electron_levels_in_the_gap_eV": {"HSE06": ["0.52: filled, 77% on Ge, 22% on S", "0.60: filled, 71% on Ge, 29% on S", "1.10: filled, 79% on Ge, 21% on S"], "r²SCAN+rVV10 with spin–orbit coupling": ["0.48 (×2): filled", "0.60 (×2): filled", "1.06 (×2): filled"]}, "charge_correction_eV": 2.62, "nearest_atoms": ["Ge 0.00 0.00 0.60", "Ge 1.82 1.59 1.36", "Ge -1.82 1.59 1.36", "Ge 0.00 -0.51 -1.85", "Ge 1.59 -2.24 1.15", "Ge -1.59 -2.24 1.15", "S 1.83 -2.06 -1.23", "S -1.83 -2.06 -1.23", "S -1.78 2.63 -0.85", "S 1.78 2.63 -0.85", "S 3.67 0.18 0.80", "S -3.67 0.18 0.80"], "next_states_found": [{"higher_by_eV": {"HSE06": 0.13}, "net_spin_μB": 0, "structure": "One Ge lies 0.66 Å outwards and 0.49 Å sideways from a site of S, with 5 Ge at 2.55 (×2), 2.59 and 2.83 (×2) Å. The sheet bends by 0.3 Å across the cell."}]}], "lowest_neutral_shapes_of_the_search": [{"method": "r²SCAN+rVV10, roughly, in the small cell", "above_the_lowest_eV": 0.0, "net_spin_μB": 0, "structure": "One Ge lies 0.18 Å inwards from a site of S, with 3 Ge at 2.49 and 2.52 (×2) Å. The sheet bends by 0.2 Å across the cell."}, {"method": "r²SCAN+rVV10, roughly, in the small cell", "above_the_lowest_eV": 0.01, "net_spin_μB": 0, "structure": "One Ge lies 0.36 Å inwards and 0.27 Å sideways from a site of S, with 3 Ge at 2.47 and 2.52 (×2) Å and 1 S at 2.67 Å. The sheet bends by 0.2 Å across the cell."}, {"method": "r²SCAN+rVV10, roughly, in the small cell", "above_the_lowest_eV": 0.32, "net_spin_μB": 0, "structure": "One Ge lies 0.26 Å outwards and 0.64 Å sideways from a site of S, with 1 S at 2.53 Å and 3 Ge at 2.58 (×2) and 2.73 Å. Around a taken site of S, Ge–Ge has closed from 3.90 to 3.12 Å. The sheet bends by 0.2 Å across the cell."}, {"method": "r²SCAN+rVV10, roughly, in the small cell", "above_the_lowest_eV": 0.39, "net_spin_μB": 0, "structure": "One Ge lies 0.72 Å outwards and 0.30 Å sideways from a site of S, with 2 Ge at 2.35 and 2.56 Å. From it, that site's other neighbours are 1 Ge at 2.91 Å. Around a taken site of S, Ge–Ge has closed from 3.90 to 2.96 Å. The sheet bends by 0.2 Å across the cell."}], "the_same_neutral_atoms_as_another_defect": {"lower_by_eV": {"HSE06": 0.38, "r²SCAN+rVV10": 0.33}, "method": "HSE06", "net_spin_μB": 0, "structure": "One Ge lies 1.02 Å beyond the sheet's outer plane of atoms, in a hollow, with 1 S at 2.36 Å and 2 Ge at 2.53 and 2.57 Å. One Ge lies 0.47 Å inwards and 0.40 Å sideways from a site of S, with 1 S at 2.41 Å and 3 Ge at 2.54 (×2) and 2.56 Å. A site of Ge is empty, and around it S–S is 3.63 Å, against 3.54 Å in the perfect sheet. Those two sites are 2.41 Å apart. The sheet bends by 0.5 Å across the cell."}, "run_times": ["r²SCAN+rVV10 single point in our DFT code (48 atoms): 17 s on 4 vCPUs (AMD EPYC).", "r²SCAN+rVV10 rough relaxations of the search, up to eight in turn, in our DFT code, 20 runs (48 atoms): 57 to 1,753 s each on 4 vCPUs (AMD EPYC, Intel Xeon).", "relaxations with a learned potential, and not DFT (48 atoms): 5 s on one shared H100.", "relaxations with the learned potential PET-MAD, and not DFT (48 atoms): 79 s on 16 vCPUs (AMD EPYC).", "r²SCAN+rVV10 single point in our DFT code, 7 runs (100 atoms): 32 to 102 s each on 16 vCPUs (AMD EPYC, Intel Xeon).", "r²SCAN+rVV10 relaxation in our DFT code, 20 runs (100 atoms): 55 to 430 s each on 16 vCPUs (AMD EPYC, Intel Xeon).", "HSE06 single point in our DFT code (100 atoms): 12 s on one H200.", "HSE06 relaxation in our DFT code, 23 runs (100 atoms): 12 to 30 s each on one H200.", "r²SCAN+rVV10 search for a lower electronic state in our DFT code, 8 runs (100 atoms): 85 to 566 s each on 16 vCPUs (AMD EPYC, Intel Xeon).", "HSE06 search for a lower electronic state in our DFT code, 6 runs (100 atoms): 22 to 34 s each on one H200.", "HSE06 search for a lower electronic state in our DFT code, 2 runs (100 atoms): 1,141 to 2,310 s each on 16 vCPUs (AMD EPYC, Intel Xeon).", "screened hybrid single point in our DFT code (100 atoms): 23 s on one H200.", "screened hybrid single point with a search for a lower electronic state in our DFT code, 5 runs (100 atoms): 32 to 64 s each on one H200.", "rev-vdW-DF2 single point in our DFT code (100 atoms): 49 s on 16 vCPUs (Intel Xeon).", "rev-vdW-DF2 relaxation with a search for a lower electronic state in our DFT code, 5 runs (100 atoms): 98 to 282 s each on 16 vCPUs (AMD EPYC, Intel Xeon).", "r²SCAN+rVV10 spin–orbit single point in our DFT code (100 atoms): 9 s on one H200.", "r²SCAN+rVV10 spin–orbit single point with a search for a lower electronic state in our DFT code, 5 runs (100 atoms): 10 to 21 s each on one H200."]}